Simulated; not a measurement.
{"formula": "BaSnO3", "space_group": "Pm-3m", "property": "sound speeds, the Debye temperature, and rough estimates of the thermal conductivity", "method": {"name": "Christoffel's equation for sound, starting from the crystal as relaxed in BLYP", "program": "dft", "run_in": "BLYP", "by_quantity": ["Debye temperature, longitudinal speed of sound, transverse speed of sound: BLYP, from the elastic constants"], "in_general": "The elastic constants, from strained cells in the ground state's own method, give the speeds and the Debye temperature. Cahill's model gives the conductivity of a glass, and Slack's formula a rough one for the crystal, with no scattering calculated and the anharmonicity guessed from Poisson's ratio. In our test on 51 measured crystals, with r²SCAN's elastic constants, Slack's was typically off by a factor of 2.6, either way. The ground state's own program gives the stresses. Our own scripts fit the elastic constants to them, and apply the published formulas."}, "values": {"longitudinal_sound_speed_of_a_polycrystal_in_km/s": 5.87, "shear_sound_speed_of_a_polycrystal_in_km/s": 3.51, "Debye_mean_of_the_sound_speeds_in_km/s": 3.88, "highest_sound_speed_in_any_direction_in_km/s": 5.93, "lowest_sound_speed_in_any_direction_in_km/s": 3.39, "acoustic_impedance_of_a_polycrystal_in_MRayl": 39.2, "Debye_temperature_from_the_elastic_constants_in_K": 467, "least_lattice_thermal_conductivity_at_300_K_by_Cahill's_model_in_W/(m_K)": 1.02, "lattice_thermal_conductivity_at_300_K_by_Slack's_formula_in_W/(m_K)": null}, "structure": {"cell": {"a": 4.228}, "sites": [["Ba", "1a", 0, 0, 0], ["Sn", "1b", 0.5, 0.5, 0.5], ["O", "3c", 0, 0.5, 0.5]], "relaxed_in": "BLYP", "starting_structure": "a measured one from the Crystallography Open Database"}, "notes_on_the_results": {"notes": ["Sound, from the elastic constants by the DFT code's BLYP: in a polycrystal 5.87 km/s lengthwise and 3.51 in shear, from a bulk modulus of 120 GPa, a shear modulus of 82.2 GPa and a density of 6.68 g/cm³. Its acoustic impedance is 39.2 MRayl.", "The three waves' speeds in km/s are 5.78, 3.59 and 3.59 along a. Over all directions they range from 3.39 to 5.93.", "Debye temperature: 467 K, from a mean speed of 3.88 km/s, which is over the single crystal's directions and weights the slowest waves most.", "Cahill's model gives 1.02 W/(m K) at 300 K for the conductivity that its lattice would have as a glass, which is roughly the least that it could have.", "In BLYP it is a metal, whose electrons carry and scatter heat, so Slack's estimate is left out."]}, "run_times": {"this_calculation": ["BLYP relaxation in a fixed cell for the elastic constants, 2 runs (5 atoms, 16×16×16 k-mesh, 1 step): 7 s each on 16 vCPUs (Intel Xeon)."]}}